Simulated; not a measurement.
{"formula": "CeRu4Sb12", "space_group": "Im-3", "property": "a calculation that gave no result", "of": "relaxed structure and ground state", "method": {"name": "BEEF-vdW", "program": "VASP 6.6.1", "in_general": "The crystal is relaxed with density functional theory in VASP, a plane-wave PAW code, using BEEF-vdW, a nonlocal van der Waals functional that was trained on molecules, solids and surfaces, with spin. DFT starts from a learned potential's guess (PET-MAD or PET-OMat) where that lies near the starting structure, and from the starting structure too where the guess goes far. A few collinear magnetic orders are tried wherever a moment survives, and the relaxation keeps the starting symmetry unless such an order lowers it. All this is at 0 K, for perfectly ordered crystals, without zero-point energy, spin–orbit coupling or a Hubbard U. VASP gives the energies, forces and stresses, and our own optimiser moves the atoms and the cell, with the stress corrected for the finite cutoff."}, "notes": ["Its times may leave out other runs that it had begun."], "structure": {"relaxed_in": null, "starting_structure": "a calculated one from the Materials Project", "before_relaxation": {"space_group": "Im-3", "cell": {"a": 9.377}, "sites": [["Ce", "2a", 0, 0, 0], ["Ru", "8c", 0.25, 0.25, 0.25], ["Sb", "24g", 0, 0.158, 0.3383]]}}, "notes_on_the_results": {"notes": ["The electrons did not reach self-consistency."]}, "run_times": {"this_calculation": ["VASP, BEEF-vdW single point (17 atoms, 3×3×3 k-mesh, spin-polarised, light settings): 18 min on 32 vCPUs (AMD EPYC).", "The learned potential PET-OMat, finite-difference Hessian to precondition DFT's relaxation (17 atoms): 7 s on 4 vCPUs (Intel Xeon).", "VASP, BEEF-vdW relaxation, with its SCF unconverged, 2 runs (17 atoms, 3×3×3 k-mesh, spin-polarised): 59 to 65 min each on 32 vCPUs (AMD EPYC).", "VASP, check of an input that wasn't run, unfinished: 2 s on 32 vCPUs (AMD EPYC).", "Together these used 76 vCPU-hours."]}}